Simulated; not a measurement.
{"formula": "BiCuF6", "space_group": "Fm-3m", "property": "electric field gradients and quadrupole couplings", "method": {"name": "r²SCAN+U (U = 3 eV on Cu)", "program": "dft", "known_error": "In our tests on 74 crystals, none a known magnet or with a U, 83 quadrupole couplings lay typically 10% from the measured ones, but small ones can be far off, and in four salts with nearly degenerate d orbitals Fe's Mössbauer splittings were mostly 1.6 to 3 times too large."}, "notes": ["The gradients are for atoms at rest. Vzz is the tensor's principal value of largest size. A coupling is the size of eQVzz/h, for the isotope's tabulated quadrupole moment Q (Stone, IAEA, INDC(NDS)-0833, 2021).", "Spin–orbit coupling is left out, which can move the gradients at and beside Bi. In our tests it moved some heavy elements' by next to nothing, and Bi's in Bi₂Se₃ by over half.", "The gradients are those of the magnetic state, whose order, uneven filling of the orbitals or slight distortion can give a site a gradient or an asymmetry that the structure's symmetry forbids. Where it makes a site's atoms differ, the largest is given. An NQR line leaves out the hyperfine field of that order, which would split it.", "The remaining notes are on the crystal's structure and ground state.", "In our tests on five chlorides and bromides, the gap in r²SCAN with a U was up to 1.5 eV too narrow. We have tested no fluoride, whose gap may be several eV too narrow.", "r²SCAN+U can choose the wrong magnetic order, or give one to a crystal that really has none.", "Where Cu is beyond divalent, the gap and the moments can be false: r²SCAN with a U gave both to LaCuO₃, whose films are paramagnetic metals (Wang et al., arXiv:2504.07369, 2025)."], "caution": "The crystal's structure or ground state is in some doubt; see the notes after the results.", "structure": {"cell": {"a": 8.22}, "sites": [["Bi", "4a", 0, 0, 0], ["Cu", "4b", 0.5, 0.5, 0.5], ["F", "24e", 0.269, 0, 0]], "relaxed_in": "r²SCAN+U (U = 3 eV on Cu)", "starting_structure": "a calculated one from the Open Quantum Materials Database"}, "values": {"sites": {"Bi": {"Vzz_1e21_V_per_m2": null}, "Cu": {"Vzz_1e21_V_per_m2": 0.054, "asymmetry": 0.0, "isotope": "63Cu", "quadrupole_coupling_size_MHz": 0.287, "highest_NQR_line_MHz": 0.144}, "F": {"Vzz_1e21_V_per_m2": 17.2, "asymmetry": 0.0, "Vzz_axis": "along ⟨100⟩ (towards a neighbouring Cu)"}}}, "ground_state": {"method": "r²SCAN+U", "program": "dft", "energy_above_hull_meV_per_atom": 49, "magnetic_order": "antiferromagnetic"}, "notes_on_the_results": {"notes": ["In 10²¹ V/m², Vzz comes out as −2.48 (asymmetry 0.00) at Bi. That isn't given as a value, since this run lacks the harder PAW data that we use for that element.", "Among the atoms of F, Vzz lies along several different directions.", "By Löwdin's projections, F's p orbital along the axis of Vzz holds 1.72 electrons, and the two across it 1.97 each on average. These counts move charge from anions to cations, so they compare only between sites with like neighbours, and to about 0.03 electron. In our tests such counts followed large changes of a gradient, but not always those of about 10%.", "The remaining notes are on the crystal's structure and ground state.", "Against the structure on which the magnetic orders were first compared, the lowest one's relaxation strains the crystal by up to 1.4% and shifts atoms by up to 0.09 Å."]}, "run_times": {"this_property": ["r²SCAN+U single point with electric field gradients (16 atoms, 196 k-points, spin-polarised): 75 s on 4 vCPUs (Intel Xeon).", "r²SCAN+U single point (16 atoms, 196 k-points, spin-polarised): 71 s on 4 vCPUs (Intel Xeon).", "Together these used 9.7 vCPU-minutes."]}}